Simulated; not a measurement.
{"formula": "CdSO3", "space_group": "R-3", "property": "electric field gradients and quadrupole couplings", "method": {"name": "r²SCAN", "program": "dft", "known_error": "In our tests on 74 crystals, 83 quadrupole couplings of various elements lay typically 10% from the measured ones, and within 25% four times in five, though small ones can be far off."}, "notes": ["The gradients are for atoms at rest. Vzz is the tensor's principal value of largest size. A coupling is the size of eQVzz/h, for the isotope's tabulated quadrupole moment Q (Stone, IAEA, INDC(NDS)-0833, 2021). A site's number counts its element's sites in the structure's order.", "The remaining notes are on the crystal's structure and ground state.", "The gap in r²SCAN is typically 20 to 30% too narrow, by our tests."], "structure": {"cell": {"a": 13.352, "c": 8.318}, "sites": [["Cd", "18f", 0.046, 0.2672, 0.0945], ["S", "18f", 0.0158, 0.1735, 0.6947], ["O", "18f", 0.0126, 0.7331, 0.3588], ["O", "18f", 0.0283, 0.8542, 0.1298], ["O", "18f", 0.0927, 0.5743, 0.3824]], "relaxed_in": "r²SCAN", "starting_structure": "a calculated one from the Materials Project"}, "values": {"sites": {"Cd": {"Vzz_1e21_V_per_m2": -6.01, "asymmetry": 0.58}, "S": {"Vzz_1e21_V_per_m2": -21.4, "asymmetry": 0.02, "isotope": "33S", "quadrupole_coupling_size_MHz": 36.0, "highest_NQR_line_MHz": 18.0}, "O1": {"Vzz_1e21_V_per_m2": 12.6, "asymmetry": 0.38, "Vzz_axis": "towards a neighbouring S", "isotope": "17O", "quadrupole_coupling_size_MHz": 7.77, "highest_NQR_line_MHz": 2.27}, "O2": {"Vzz_1e21_V_per_m2": 12.5, "asymmetry": 0.49, "Vzz_axis": "towards a neighbouring S", "isotope": "17O", "quadrupole_coupling_size_MHz": 7.75, "highest_NQR_line_MHz": 2.23}, "O3": {"Vzz_1e21_V_per_m2": 13.3, "asymmetry": 0.46, "Vzz_axis": "towards a neighbouring S", "isotope": "17O", "quadrupole_coupling_size_MHz": 8.25, "highest_NQR_line_MHz": 2.38}}}, "ground_state": {"method": "r²SCAN", "program": "dft", "energy_above_hull_meV_per_atom": 110, "magnetic_order": "none"}, "notes_on_the_results": {"notes": ["By Löwdin's projections, O1's p orbital along the axis of Vzz holds 1.46 electrons, and the two across it 1.81 each on average; O2's p orbital along the axis of Vzz holds 1.46 electrons, and the two across it 1.81 each on average; O3's p orbital along the axis of Vzz holds 1.45 electrons, and the two across it 1.82 each on average. These counts move charge from anions to cations, so they compare only between sites with like neighbours, and to about 0.03 electron. In our tests such counts followed large changes of a gradient, but not always those of about 10%."]}, "run_times": {"this_property": ["r²SCAN single point with electric field gradients (30 atoms, 5×5×5 k-mesh): 11 s on 16 vCPUs (AMD EPYC).", "r²SCAN single point (30 atoms, 5×5×5 k-mesh): 16 s on 16 vCPUs (AMD EPYC).", "Together these used 7.2 vCPU-minutes."]}}